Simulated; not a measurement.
{"formula": "Sr2WO5", "space_group": "Pnma", "property": "effective masses", "method": {"name": "r²SCAN without spin–orbit coupling or phonons, as the bare bands' conductivity masses, averaged over each edge's carriers at 300 K", "program": "The DFT code and BoltzTraP2 26.3.1"}, "notes": ["A carrier's mass is the harmonic mean over directions.", "The distance to the next band is the least at one k-point, among the states within 0.1 eV of the edge.", "Spin–orbit coupling on its heavy atoms can change the masses markedly.", "Coordinates of k are in the reciprocal axes of the conventional cell.", "The remaining notes are on the crystal's structure and ground state.", "A real form can lie above another if it is made at high pressure or temperature. DFT can also misrank two forms, as r²SCAN puts rutile above anatase, and hcp Co above bcc.", "In a wide-gap oxide of Ti, V, Nb, Ta, Mo or W, the gap in r²SCAN is typically 0 to 15% below the measured edge of absorption, by our tests."], "caution": "Some of these results are doubtful; see the notes after them.", "values": {"electron_mass_mₑ": 1.5, "electron_masses_by_direction_mₑ": {"along b": 0.54, "along c": 15, "along a": 24}, "electron_density_of_states_mass_mₑ": 4.9, "effective_density_of_conduction_states_at_300_K_per_cm3": 2.7e+20, "conduction_bottom_at": "Γ", "distance_to_the_next_conduction_band_eV": 0.0, "hole_mass_mₑ": 4.1, "hole_masses_by_direction_mₑ": {"along b": 2.5, "along a": 4.0, "along c": 12}, "hole_density_of_states_mass_mₑ": 6.4, "effective_density_of_valence_states_at_300_K_per_cm3": 4e+20, "valence_top_at": "zone-boundary point k = (0.5, 0, 0.5)", "distance_to_the_next_valence_band_eV": 0.0}, "structure": {"cell": {"a": 7.209, "b": 5.548, "c": 10.945}, "sites": [["Sr", "4c", 0.0211, 0.25, 0.2166], ["Sr", "4c", 0.3172, 0.25, 0.9149], ["W", "4c", 0.3124, 0.25, 0.5644], ["O", "4a", 0, 0, 0], ["O", "4c", 0.2271, 0.25, 0.3955], ["O", "4c", 0.4594, 0.25, 0.7042], ["O", "8d", 0.1604, 0.0021, 0.61]], "relaxed_in": "r²SCAN", "starting_structure": "a calculated one from the Materials Project"}, "ground_state": {"method": "r²SCAN", "program": "dft", "energy_above_hull_meV_per_atom": 13, "magnetic_order": "none"}, "notes_on_the_results": {"notes": ["Two bands meet at the valence top.", "The remaining notes are on the crystal's structure and ground state.", "The crystal lies 13 meV per atom above another structure of this formula, one from our own calculations in space group C2/m."], "on_the_method": {"known_error": "We have no test on bands as narrow as its holes', whose masses depend strongly on the functional, and whose real carriers often hop as small polarons, while in our tests the electrons' masses of 12 semiconductors were 8% off HSE06's."}}, "run_times": {"this_property": ["r²SCAN single point with band energies, 5 runs (32 atoms, 24 k-points): from 8 s (bands at 30 k-points) to 1.8 min (bands at 320 k-points) on 16 vCPUs (AMD EPYC), summing to 4.2 min.", "BoltzTraP2, band interpolation and Boltzmann transport (32 atoms, 12 bands, 415 irreducible k-points): 4 s on 4 vCPUs (AMD EPYC).", "Together these used 68 vCPU-minutes."]}}